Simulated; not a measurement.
{"material": "amorphous Hf₅₉Zr₄₁ oxynitride with 39% N", "family": "amorphous high-κ oxides", "design": {"base": "Hf", "second": "Zr", "second_percent": 41, "third": null, "third_percent": 0, "fourth": null, "fourth_percent": 0, "nitrogen": 39}, "nominal_atomic_percent": {"Hf": 22.07, "N": 24.41, "O": 38.18, "Zr": 15.33}, "method": "One cell of this glass, which learned potentials quenched from the melt and DFT then relaxed. One cell's values scatter about the glass's. Springs kept the hot anions from pairing. So fast a quench leaves more disorder than a real glass has, and the composition may really crystallise or unmix. VASP then calculated the cells in r²SCAN+rVV10 at one k-point, without spin. A learned potential proposes how the ions follow a strain or a field, and directions in which it slides are pinned. That can leave one cell's modulus a fifth too high. The moduli are Voigt's averages, an upper bound. Neighbours are counted within 1.32 times the cation's usual distance to its three nearest anions, and their means are over the cations. The mean bond length averages each kind of bond's median. The formation energy is from the elements' crystals and molecules, with no correction. The electrons' responses are plain r²SCAN's. The spectrum is of independent electrons on a finer mesh, with the empty bands raised by HSE06's shift. Tauc's line is fitted where α is 30,000 to 200,000 per cm, and no gap is given where it ends well below the cells' lowest transitions. The index is at 633 nm, from ε∞ in a finite field, with that spectrum's dispersion.", "check_against_measurements": {"summary": "Against measurements on dense films and bulk glasses of oxides and oxynitrides, this method's mean error, and its root-mean-square error in a change, were: density 1% low and 5% (45 cases); Young's modulus 18% low and 21% (29 cases); index 1% high and 3% (34 cases); dielectric constant κ 3% low and 37% (76 cases); Tauc gap 13% low and 23% (31 cases, and 1 with no value). Over amorphous materials of all sorts, they were 1% high and 2% for 50 bond lengths, and 1% high and 13% for 53 coordination numbers. No formation energy or thermal conductivity was compared.", "properties": {"density": {"bar": "met", "least_change_taken_as_resolved": "12%"}, "Young's modulus": {"bar": "missed, with an error in a change of 21% (23% among films), against a bar of 11% and 64% for predicting no change", "least_change_taken_as_resolved": "26%"}, "refractive index": {"bar": "missed, with an error in a change of 4.1% among films, against a bar of 3.5% and 19% for predicting no change", "least_change_taken_as_resolved": "7%"}, "dielectric constant κ": {"bar": "missed, with an error in a change of 37% (45% among films), against a bar of 15% and 90% for predicting no change", "least_change_taken_as_resolved": "57%"}, "Tauc gap": {"bar": "missed, with an error in a change of 23%, against a bar of 9% and 39% for predicting no change", "least_change_taken_as_resolved": "26%"}, "mean bond length": {"bar": "missed, with an error in a change of 2.7% among films, against a bar of 2% and 22% for predicting no change", "least_change_taken_as_resolved": "4%"}, "mean coordination number": {"bar": "missed, with an error in a change of 13% (15% among films), against a bar of 10% and 69% for predicting no change", "least_change_taken_as_resolved": "17%"}}}, "known_limit": "In the comparison with measurements, five of nine films with much La or Zr had a calculated κ of 1.6 to 1.8 times the measured one, though two of LaLuO₃ had a third too little. So a rise in κ that comes from adding either may not be real.", "atoms_in_the_cell": {"Hf": 22, "N": 24, "O": 38, "Zr": 15}, "density_g_per_cm3": 8.079, "youngs_modulus_gpa": 136.055, "mean_coordination": 6.081, "mean_bond_length_angstrom": 2.136, "formation_energy_ev_per_atom": -2.886, "static_dielectric_constant": 25.357, "refractive_index": 2.436, "tauc_gap_ev": 3.334, "bulk_modulus_gpa": 125.372, "shear_modulus_gpa": 51.57, "electronic_dielectric_constant": 5.582, "hse06_gap_between_levels_at_gamma_ev": 3.552, "failures": [], "structure_from_the_learned_potential": {"cubic_cell_side_angstrom": 10.867, "positions_angstrom": {"Hf": [[1.686, 0.939, 3.509], [1.277, 6.131, 5.684], [2.519, 9.309, 5.582], [8.513, 9.456, 3.018], [5.779, 7.311, 5.655], [8.999, 6.734, 4.962], [3.157, 3.494, 2.742], [1.409, 5.755, 0.089], [8.251, 1.957, 0.827], [6.53, 10.21, 0.672], [10.49, 0.249, 6.202], [4.08, 4.212, 6.118], [9.16, 7.832, 0.197], [10.781, 3.564, 4.402], [3.425, 8.288, 0.263], [9.076, 4.772, 1.974], [8.451, 1.629, 3.779], [7.207, 10.682, 6.162], [0.399, 7.335, 2.753], [5.149, 9.851, 8.591], [0.453, 2.649, 0.306], [0.299, 8.404, 8.018]], "N": [[10.212, 6.248, 0.99], [6.718, 1.461, 4.968], [7.397, 3.043, 2.432], [9.87, 1.249, 10.388], [1.175, 1.014, 1.474], [7.624, 8.437, 1.398], [1.079, 10.145, 7.385], [9.402, 1.643, 7.377], [6.736, 1.049, 7.769], [4.593, 10.026, 0.331], [8.59, 3.476, 4.916], [6.863, 1.199, 10.497], [9.002, 9.789, 7.282], [3.455, 5.932, 10.267], [1.787, 2.852, 4.062], [8.699, 0.386, 2.005], [4.286, 2.841, 10.765], [3.647, 1.548, 2.294], [5.522, 5.994, 4.095], [6.188, 9.043, 6.906], [2.077, 7.131, 1.542], [10.633, 5.637, 3.893], [1.751, 7.647, 4.286], [7.119, 9.456, 9.541]], "O": [[4.296, 5.054, 2.069], [10.13, 9.096, 9.763], [10.396, 7.169, 6.534], [10.215, 3.162, 2.251], [8.733, 10.589, 4.772], [7.98, 5.703, 3.384], [2.88, 5.217, 4.589], [3.711, 10.286, 7.066], [0.527, 4.103, 9.655], [8.794, 4.125, 8.05], [9.82, 8.229, 3.981], [7.641, 6.735, 6.494], [2.069, 7.686, 6.932], [1.982, 9.729, 10.824], [6.13, 4.027, 6.226], [6.176, 4.24, 9.299], [7.276, 8.087, 4.173], [8.558, 6.836, 9.356], [0.106, 4.399, 6.255], [10.315, 8.979, 1.638], [6.231, 10.513, 2.774], [1.213, 7.055, 9.297], [1.761, 4.048, 1.197], [1.714, 1.551, 9.738], [10.441, 1.507, 4.406], [7.009, 5.616, 0.766], [4.195, 8.272, 4.825], [3.93, 2.633, 7.423], [3.386, 0.05, 4.476], [4.713, 6.129, 6.978], [4.111, 0.659, 9.202], [1.075, 1.904, 6.827], [4.72, 7.698, 1.822], [4.645, 3.169, 4.255], [2.412, 5.031, 7.16], [8.995, 3.813, 0.094], [0.942, 10.306, 4.717], [4.019, 8.292, 9.103]], "Zr": [[3.18, 6.529, 8.32], [7.993, 4.947, 9.671], [8.435, 0.416, 8.958], [7.854, 8.277, 7.971], [2.489, 0.905, 7.864], [4.893, 4.712, 0.181], [6.492, 6.937, 2.405], [3.507, 6.831, 3.369], [5.388, 2.271, 9.123], [0.139, 10.487, 0.396], [6.59, 4.081, 4.088], [7.733, 2.854, 6.682], [5.024, 0.941, 3.711], [3.236, 0.861, 0.349], [10.774, 3.239, 7.874]]}}, "structure_relaxed_by_dft": {"cubic_cell_side_angstrom": 10.865, "positions_angstrom": {"Hf": [[1.832, 0.899, 3.433], [1.212, 6.188, 5.703], [2.482, 9.322, 5.58], [8.527, 9.481, 3.089], [5.728, 7.362, 5.636], [8.932, 6.667, 4.974], [3.32, 3.32, 2.311], [1.314, 5.822, 0.04], [8.417, 1.943, 0.989], [6.493, 10.084, 0.704], [10.51, 0.247, 6.171], [3.93, 4.247, 5.933], [9.102, 7.932, 0.154], [0.15, 3.529, 4.271], [3.383, 8.236, 0.21], [9.224, 4.831, 2.086], [8.494, 1.707, 3.932], [7.3, 10.749, 6.319], [0.354, 7.358, 2.754], [5.111, 9.905, 8.604], [0.576, 2.664, 0.069], [0.218, 8.494, 8.012]], "N": [[10.154, 6.278, 0.914], [6.715, 1.441, 5.095], [7.424, 2.959, 2.514], [9.917, 1.269, 10.378], [1.24, 1.138, 1.401], [7.629, 8.424, 1.48], [1.103, 10.131, 7.306], [9.19, 1.509, 7.288], [6.675, 0.979, 7.995], [4.634, 9.964, 0.073], [8.487, 3.536, 5.034], [7.004, 1.084, 10.706], [9.103, 9.64, 7.362], [3.403, 5.969, 10.232], [1.963, 2.835, 3.82], [9.099, 0.393, 2.113], [4.323, 2.879, 0.201], [3.707, 1.23, 2.247], [5.428, 6.008, 4.087], [6.228, 9.083, 6.935], [2.045, 7.081, 1.545], [10.542, 5.615, 3.787], [1.699, 7.685, 4.278], [7.259, 9.336, 9.652]], "O": [[4.278, 5.087, 2.0], [10.171, 9.286, 9.872], [10.338, 7.122, 6.53], [10.202, 3.128, 2.37], [8.767, 10.619, 4.843], [7.902, 5.69, 3.335], [2.736, 5.263, 4.55], [3.711, 10.257, 7.141], [0.442, 4.155, 9.478], [8.716, 4.08, 8.088], [9.761, 8.191, 4.049], [7.558, 6.656, 6.479], [2.007, 7.703, 6.917], [1.981, 9.733, 0.215], [5.952, 4.004, 6.132], [6.281, 4.095, 9.382], [7.229, 8.049, 4.194], [8.675, 6.806, 9.324], [0.105, 4.391, 6.15], [10.245, 8.895, 1.703], [6.436, 10.56, 2.794], [1.193, 7.177, 9.327], [1.699, 4.075, 1.079], [1.812, 1.667, 9.654], [10.492, 1.6, 4.511], [6.915, 5.693, 0.668], [4.152, 8.303, 4.797], [3.632, 2.567, 6.951], [3.442, 0.11, 4.616], [4.659, 6.154, 6.925], [4.129, 0.823, 9.174], [0.918, 1.861, 6.842], [4.686, 7.779, 1.797], [4.665, 3.123, 3.99], [2.36, 5.064, 7.111], [9.065, 3.794, 0.204], [0.96, 10.327, 4.638], [4.029, 8.269, 9.055]], "Zr": [[3.15, 6.561, 8.263], [8.093, 4.948, 9.791], [8.551, 0.289, 9.048], [7.828, 8.186, 7.956], [2.576, 1.036, 7.736], [4.917, 4.831, 0.121], [6.446, 6.957, 2.41], [3.435, 6.834, 3.347], [5.65, 2.121, 9.561], [10.85, 10.579, 0.661], [6.553, 4.106, 4.072], [7.534, 2.921, 6.755], [5.086, 0.932, 3.77], [3.172, 0.697, 0.299], [10.629, 3.26, 7.741]]}}, "run_times": ["melt and quench on the learned potential PET-MAD-S 1.6 (with VASP's single points, to correct its pressure), 6 runs (96 to 99 atoms): 4,544 to 10,945 s each on 4 vCPUs (AMD EPYC).", "r²SCAN+rVV10 relaxation in VASP, 6 runs (96 to 99 atoms): 366 to 1,463 s each on 16 vCPUs (AMD EPYC, Intel Xeon).", "r²SCAN response to a field in VASP, 4 runs (96 to 99 atoms): 1,810 to 2,724 s each on 16 vCPUs (AMD EPYC).", "r²SCAN+rVV10 force constants in VASP, 4 runs (96 to 99 atoms): 843 to 1,056 s each on 16 vCPUs (AMD EPYC, Intel Xeon).", "r²SCAN+rVV10 elastic constants in VASP, 6 runs (96 to 99 atoms): 969 to 1,775 s each on 16 vCPUs (AMD EPYC, Intel Xeon).", "HSE06 levels in VASP, 4 runs (96 to 99 atoms): 244 to 352 s each on 16 vCPUs (AMD EPYC, Intel Xeon).", "r²SCAN optical spectrum in VASP, 4 runs (96 to 99 atoms): 443 to 992 s each on 16 vCPUs (AMD EPYC)."]}